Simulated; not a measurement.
{"formula": "CoRh3Sb4", "space_group": "Pm", "property": "magnetic ground state among collinear orders", "method": {"name": "r²SCAN", "program": "dft", "known_error": "On metals of V to Ni other than oxides and halides in our tests, it told rightly whether a magnet has a net moment or is an antiferromagnet in 82 of 96, made strong magnets' net moments 14% too large on average, and gave moments to 13 of 22 that have no magnetic order. Its competing phases and elements may have used any of our builds. Put on one zero, their energies agreed within 0.13 meV per atom in nine of ten, but about one magnetic run in fifty ended in another state."}, "notes": ["The moments are spins alone, and a site's is that within a sphere whose radius is about 0.4 of its atom's shortest bond.", "A label such as Rh1 counts that element's sites, in the structure's order.", "The values with spin–orbit coupling rest on a further run, with no atom moved and the spins started along c. All the others leave it out.", "r²SCAN puts the magnetic metals Cr, Fe and Co too low in energy beside many of their compounds, so one that has been made can seem unstable, most of all where that element is among its competing phases.", "Plain r²SCAN's moments in the antiferromagnetic metals that we tested were about right where the measured ones are large, but 1 to 2 μB too high where those are about 2 μB or less. Plain r²SCAN also gives moments, small or large, to many metals that have no magnetic order."], "caution": "Some of these results are doubtful; see the notes after them.", "values": {"magnetic_order": "antiferromagnetic", "kind_of_order_is_decided_in_this_method": true, "net_moment_μB_per_formula_unit": 0.0, "site_moments_μB": {"Co": [0.97, -0.97], "Rh1": [0.06, -0.06]}, "with_spin_orbit": {"sizes_of_spin_moments_μB": {"Co": 0.96}}, "without_it_on_the_same_k_points": {"sizes_of_spin_moments_μB": {"Co": 0.95}}, "list_of_orders": [{"order": "the ground state's order (spins opposed in all of the Co–Co pairs at 3.95 Å, none at 5.50 Å and all at 6.81 Å)", "energy_meV_per_magnetic_atom": -21}, {"order": "spins opposed in all of the Co–Co pairs at 3.95 Å, all at 5.50 Å and none at 6.81 Å (0.7 μB on Co)", "energy_meV_per_magnetic_atom": -13.0}, {"order": "spins opposed in all of the Co–Co pairs at 3.95 Å, all at 5.50 Å and half at 6.81 Å (0.8 μB on Co)", "energy_meV_per_magnetic_atom": -12.7}, {"order": "spins opposed in all of the Co–Co pairs at 3.95 Å, all at 5.50 Å and all at 6.81 Å (0.8 μB on Co)", "energy_meV_per_magnetic_atom": -11.5}, {"order": "no moments", "energy_meV_per_magnetic_atom": 0}]}, "structure": {"cell": {"a": 5.531, "b": 3.943, "c": 6.825, "beta": 90.12}, "sites": [["Co", "1a", 0, 0, 0], ["Rh", "1a", 0.4996, 0, 0.0196], ["Rh", "1b", 0.4927, 0.5, 0.4943], ["Rh", "1b", 0.9919, 0.5, 0.5223], ["Sb", "1a", 0.2256, 0, 0.3379], ["Sb", "1a", 0.7332, 0, 0.6807], ["Sb", "1b", 0.2504, 0.5, 0.8472], ["Sb", "1b", 0.7727, 0.5, 0.1699]], "relaxed_in": "r²SCAN", "starting_structure": "a calculated one from the Open Quantum Materials Database"}, "ground_state": {"method": "r²SCAN", "program": "dft", "energy_above_hull_meV_per_atom": 67}, "notes_on_the_results": {"notes": ["By their coarse meshes of k-points, the list's energies can be several meV off.", "Spins are opposed in all of the Co–Co pairs at 3.94 Å and in none at 5.53 Å. The spins form alternating (011) layers, 3.4 Å apart. Only some starts reach its moments, and DFT often gives such a metal moments that the real one lacks, so this one's may not be real.", "This is the lowest state found from 12 collinear starts. The list's distances and energies, per Co, are from rougher runs with fewer k-points, on the structure relaxed from parallel spins. With the two compared states relaxed and with the full k-points, this state lies 25 meV per Co below the state without moments. The list leaves out further states, from −7.2 up."]}}